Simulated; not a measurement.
{"formula": "NiPt3", "space_group": "P-6m2", "property": "orbital make-up of the electronic states", "method": {"name": "r²SCAN, with Löwdin's projections of the states", "program": "our DFT code", "known_error": "In our tests on 61 crystals, our DFT code and VASP agreed within 0.05 eV on a centre and 1 point on a share nine times in ten, but another choice of orbitals often changes a share by 10 to 60% of itself, and typically moves a centre by 0.1 eV, or by 0.3 for an early metal's d and 0.7 for a metal's p."}, "notes": ["Our DFT code projects the states on free atoms' orbitals, made orthogonal by Löwdin's method, and our own script averages over energy, so counts and shares are approximate.", "A shell's centre is the mean energy of the middle 80% of its filled states, over all its element's atoms, and its marks are the means around their 10% and 90% points. Its count includes its share of the bonds, so a formally empty shell has one too.", "Energies are from the Fermi level, and states are counted down to −12 eV. A shell may have gaps between its marks, so its centre is a mean and needn't be a level. Weight in a distant band can pull a mark far out, and the centre too.", "Densities of states are of both spins, and are converged to about 5%, except beside narrow peaks and in dips. Those at the Fermi level are averaged over about 0.1 eV, so beside a steep edge they take in its tail.", "The rest of the states lies in shells that aren't named, such as most elements' outer s, or in no orbital, as between the atoms. Most metals' empty p shells aren't projected on, so their neighbours' counts and shares take in part of that weight.", "These states are calculated without spin–orbit coupling, which would split Pt 5d.", "The remaining notes are on the crystal's structure and ground state.", "r²SCAN can give a metal moments that are too large, or that the real one lacks, and can choose the wrong order."], "caution": "The crystal's structure or ground state is in some doubt; see the notes after the results.", "values": {"filled_shells": {"Ni 3d": {"electrons_per_atom": 8.6, "centre_eV": -2.48, "lower_mark_eV": -4.6, "upper_mark_eV": -0.7}, "Pt 5d": {"electrons_per_atom": 9.0, "centre_eV": -3.4, "lower_mark_eV": -6.1, "upper_mark_eV": -0.7}}, "states_at_the_fermi_level_per_eV_per_atom": 0.88, "mean_states_per_eV_per_atom_in_ranges_from_the_fermi_level": {"−1.5 to 0 eV": 1.38, "−0.3 to 0 eV": 1.21, "0 to 0.3 eV": 0.76, "0 to 1.5 eV": 0.61}, "shares_at_the_fermi_level_percent": {"Pt 5d": 76, "Ni 3d": 14, "the rest": 10}, "states_at_the_fermi_level_per_eV_per_atom_of_its_element": {"Ni 3d": 0.5, "Pt 5d": 0.89}}, "structure": {"cell": {"a": 2.733, "c": 8.97}, "sites": [["Ni", "1a", 0, 0, 0], ["Pt", "1b", 0, 0, 0.5], ["Pt", "2h", "1/3", "2/3", 0.2301]], "relaxed_in": "r²SCAN", "starting_structure": "a calculated one from the Alexandria database"}, "ground_state": {"method": "r²SCAN", "program": "our DFT code", "energy_above_hull_meV_per_atom": 80, "magnetic_order": "ferromagnetic"}, "notes_on_the_results": {"notes": ["Within 1.5 eV of the Fermi level the density of states, per eV and atom and averaged over about 0.1 eV, is highest (1.70) at the lower end of that range. Within 1.5 eV of the Fermi level it is lowest (0.30) at the upper end of that range.", "The remaining notes are on the crystal's structure and ground state.", "Another structure of this formula, one built by analogy with a form of CoPt₃, in space group R-3m, lies 77 meV per atom below the crystal.", "In its magnetic order, a distortion shifts atoms by up to 0.02 Å, which is averaged out in the structure that is given.", "The search for the ground state has two passes, and its times and messages cover both. That descent is used where it ends clearly lower. The competing phases had no such descent, so a magnetic one may have a lower state too, which would raise the crystal against it.", "The filling of the orbitals can lower the symmetry, and so split sites and k-points that would be equivalent. The space group, polarity and names of k-points here are those of the structure with any slight distortion averaged out. To within 0.01 Å, the relaxed atoms themselves have the space group P3m1."]}, "run_times": {"this_property": ["Our DFT code, r²SCAN single point with density of states (4 atoms, 900 k-points, 6,272-point k-mesh for the density of states, spin-polarised): 2.3 min on 4 vCPUs (Intel Xeon)."]}}